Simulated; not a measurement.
{"material": "amorphous Ti₇₄Ba₂₆ oxide", "nominal_atomic_percent": {"Ba": 9.49, "O": 63.5, "Ti": 27.01}, "how_its_cells_were_made": "The learned potential PET-MAD-S 1.6 cooled 6 melts of about 100 atoms (starting temperature 3400 to 3900 K) at 74 to 87 K/ps, with its pressure corrected to DFT's, to 45% of their starting temperature, and then to 300 K in a few ps. VASP, in r²SCAN+rVV10 without spin, then relaxed each glass's atoms and volume at 0 K. Springs kept the hot anions from pairing. So fast a quench leaves more disorder than a real glass has, and the composition may really crystallise or unmix.", "cell": "Number 6 of 6. One cell's values scatter about the glass's.", "atoms_in_the_cell": {"Ba": 10, "O": 64, "Ti": 27}, "structure": {"method": "A learned potential's quench, last relaxed in r²SCAN+rVV10 by our DFT code.", "cubic_cell_side_angstrom": 11.153, "positions_angstrom": {"Ba": [[2.94, 6.68, 0.31], [1.89, 0.77, 0.32], [10.65, 1.03, 4.18], [2.04, 1.14, 7.28], [8.02, 4.51, 3.95], [9.19, 11.05, 8.03], [10.46, 6.37, 7.22], [3.38, 7.01, 7.07], [6.87, 7.83, 1.71], [3.74, 9.99, 3.82]], "O": [[0.19, 8.03, 10.18], [5.82, 5.55, 5.27], [9.3, 4.26, 6.14], [3.05, 6.34, 2.96], [1.55, 10.67, 5.22], [5.21, 9.71, 0.23], [2.65, 9.44, 10.41], [8.96, 1.05, 0.67], [6.52, 9.43, 4.06], [10.81, 4.18, 8.53], [0.69, 5.31, 0.52], [2.1, 5.35, 9.38], [9.43, 8.3, 1.05], [9.25, 8.38, 8.27], [4.66, 2.38, 8.78], [10.54, 1.78, 6.87], [7.74, 5.4, 8.26], [4.91, 8.98, 6.02], [9.75, 5.65, 2.12], [1.25, 8.64, 7.45], [1.11, 2.64, 1.97], [2.61, 3.69, 7.35], [7.49, 10.41, 1.5], [3.94, 3.79, 2.24], [6.43, 3.19, 6.74], [4.53, 1.3, 0.72], [6.17, 9.54, 8.5], [7.57, 3.96, 10.78], [5.67, 2.76, 4.12], [8.28, 2.4, 8.53], [7.94, 7.24, 4.36], [2.1, 8.11, 4.75], [9.37, 10.05, 10.43], [7.77, 8.88, 6.28], [4.67, 0.59, 5.73], [7.54, 7.73, 9.9], [5.09, 7.4, 3.82], [1.96, 2.86, 9.88], [10.36, 3.39, 0.07], [4.37, 4.27, 10.78], [7.63, 0.99, 4.72], [6.31, 6.01, 11.12], [5.95, 5.34, 2.37], [9.08, 10.0, 3.38], [6.23, 7.05, 7.08], [3.23, 1.51, 3.13], [6.64, 2.79, 1.55], [4.33, 7.67, 9.42], [1.29, 5.83, 5.69], [5.7, 0.39, 2.68], [4.8, 5.0, 8.1], [10.2, 9.98, 5.84], [0.78, 7.44, 2.19], [6.6, 0.82, 10.12], [0.64, 10.89, 9.16], [0.96, 4.76, 3.26], [9.51, 3.05, 2.44], [6.58, 0.64, 7.33], [1.48, 2.65, 4.88], [9.5, 6.25, 10.53], [10.67, 7.79, 4.78], [11.07, 10.8, 1.66], [3.43, 4.38, 4.66], [3.77, 10.4, 8.18]], "Ti": [[6.24, 5.03, 7.11], [1.22, 9.26, 9.26], [11.03, 4.05, 1.83], [3.57, 3.82, 9.15], [7.81, 5.69, 10.06], [4.89, 2.12, 2.45], [2.01, 4.16, 5.76], [7.29, 10.82, 3.39], [8.71, 2.73, 0.76], [6.35, 7.69, 5.19], [0.79, 9.15, 5.68], [4.64, 5.55, 3.65], [10.59, 6.8, 1.09], [2.39, 3.16, 3.2], [5.99, 0.18, 0.59], [1.42, 6.66, 3.74], [7.3, 8.2, 8.04], [6.49, 1.9, 8.65], [9.49, 10.33, 1.14], [6.13, 1.77, 5.53], [5.17, 10.43, 7.02], [9.4, 8.27, 10.12], [5.88, 4.35, 0.69], [0.77, 4.24, 10.0], [9.15, 8.8, 4.82], [9.64, 3.17, 7.49], [4.46, 9.34, 9.69]]}}, "density": {"method": "The volume that VASP's r²SCAN+rVV10 gave after the learned potential's quench.", "known_error": "It was 4% from the measured density (root mean square) in 45 oxide glasses and dense films.", "g_per_cm3": 4.42}, "thermal_conductivity": {"method": "Calculated by the harmonic theory of Allen and Feldman, in r²SCAN+rVV10 without spin, by our plane-wave PAW DFT code. That relaxed the cell's atoms again at its volume, to 0.003 eV/Å, and found its force constants by perturbation theory, at 500 eV and Γ. They were interpolated to 4×4×4 wavevectors, with the long-ranged forces of the Born charges. A mode's diffusivity sums its couplings to the others by the heat flux, and we gave that sum's delta function a Gaussian's standard deviation of 1.1 meV, which is four spacings of the lower half of the modes. The modes have Bose–Einstein statistics, and the structure is frozen at every temperature. Anharmonicity, the long free paths of sound waves, any electrons' heat and a film's interfaces are left out.", "known_error": "It usually reads low, and it failed its check on films. For about 55 bulk oxide glasses at room temperature, it gave a median 0.8 of the measured value, and 0.65 to 1.1 for eight in ten. About a quarter of those were measured as diffusivities, which we multiplied by our own heat capacities. For 19 oxide and nitride films the median was 0.8 too, but that range was 0.5 to 1.6, and it predicted the changes between one laboratory's films no better than assuming none. In–Zn and In–Ga–Zn oxides read 0.45 to 0.75, and no oxide of Hf or Zr could be checked. Other temperatures are nearly unchecked, and the cold values can be much lower still, as Si₃N₄'s was at 100 K.", "at_300_k_w_per_m_k": 0.8, "along_x_y_and_z_at_300_k_w_per_m_k": [0.819, 0.767, 0.816], "by_temperature_w_per_m_k": {"100 K": 0.394, "150 K": 0.548, "200 K": 0.66, "250 K": 0.742, "300 K": 0.8, "400 K": 0.875, "500 K": 0.918, "600 K": 0.943}}, "dielectric_response": {"method": "Perturbation theory in r²SCAN+rVV10 by our DFT code, on a shifted 2×2×2 mesh, with the ions' part from the harmonic modes at Γ. One soft mode can dominate that part in a cell.", "known_error": "These weren't themselves checked against measurements. In 356 oxide cells both constants were a median 2% above those of a method in VASP, whose static constant erred by about 25% against measured oxides. That one was 1.6 to 1.8 times too high for five of nine films with much La or Zr, and only 0.4 to 0.6 of the four highest measured constants, those of Nb₂O₅, SrTa₂O₆, LaLuO₃ and a bismuth borate.", "electronic_dielectric_constant": 4.48, "static_dielectric_constant": 24.4, "mean_born_charges_e": {"Ba": 2.87, "O": -2.45, "Ti": 4.74}}, "run_times": ["r²SCAN+rVV10 relaxation, perturbation theory with a field and Allen–Feldman sums in our DFT code (101 atoms): 615 s on 16 vCPUs (AMD EPYC)."]}